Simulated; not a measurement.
{"material": "amorphous Al₄₁Si₂₉Ge₁₈B₁₂ oxide", "family": "silicate glasses and oxynitrides", "design": {"base": "Al", "second": "Si", "second_percent": 29, "third": "B", "third_percent": 12, "fourth": "Ge", "fourth_percent": 18, "nitrogen": 0}, "nominal_atomic_percent": {"Al": 14.99, "B": 4.39, "Ge": 6.58, "O": 63.44, "Si": 10.6}, "method": "One cell of this glass, which learned potentials quenched from the melt and DFT then relaxed. One cell's values scatter about the glass's. Springs kept the hot anions from pairing. So fast a quench leaves more disorder than a real glass has, and the composition may really crystallise or unmix. VASP then calculated the cells in r²SCAN+rVV10 at one k-point, without spin. A cell counts as relaxed if no force is over 0.15 eV/Å. A learned potential proposes how the ions follow a strain or a field, and directions in which it slides are pinned. That can leave one cell's modulus a fifth too high. The moduli are Voigt's averages, an upper bound. Neighbours are counted within 1.32 times the cation's usual distance to its three nearest anions, and their means are over the cations. The mean bond length averages each kind of bond's median. The formation energy is from the elements' crystals and molecules, whose runs had their own cutoff and k-meshes, with no correction. The electrons' responses are plain r²SCAN's. The spectrum is of independent electrons on a finer mesh, with the empty bands raised by HSE06's shift. Tauc's line is fitted where α is 30,000 to 200,000 per cm, and no gap is given where it ends well below the cells' lowest transitions. The index is at 633 nm, from ε∞ in a finite field, with that spectrum's dispersion.", "check_against_measurements": {"summary": "Against measurements on dense films and bulk glasses of oxides and oxynitrides, this method's mean error, and its root-mean-square error in a change, were: density 1% low and 5% (45 cases); Young's modulus 18% low and 21% (29 cases); index 1% high and 3% (34 cases); dielectric constant κ 3% low and 37% (76 cases); Tauc gap 13% low and 23% (31 cases, and 1 with no value). Over amorphous materials of all sorts, they were 1% high and 2% for 50 bond lengths, and 1% high and 13% for 53 coordination numbers. No formation energy or thermal conductivity was compared.", "properties": {"density": {"bar": "met", "least_change_taken_as_resolved": "12%"}, "Young's modulus": {"bar": "missed, with an error in a change of 21% (23% among films), against a bar of 11% and 64% for predicting no change", "least_change_taken_as_resolved": "26%"}, "refractive index": {"bar": "missed, with an error in a change of 4.1% among films, against a bar of 3.5% and 19% for predicting no change", "least_change_taken_as_resolved": "7%"}, "dielectric constant κ": {"bar": "missed, with an error in a change of 37% (45% among films), against a bar of 15% and 90% for predicting no change", "least_change_taken_as_resolved": "45%"}, "Tauc gap": {"bar": "missed, with an error in a change of 23%, against a bar of 9% and 39% for predicting no change", "least_change_taken_as_resolved": "26%"}, "mean bond length": {"bar": "missed, with an error in a change of 2.7% among films, against a bar of 2% and 22% for predicting no change", "least_change_taken_as_resolved": "4%"}, "mean coordination number": {"bar": "missed, with an error in a change of 13% (15% among films), against a bar of 10% and 69% for predicting no change", "least_change_taken_as_resolved": "17%"}}}, "atoms_in_the_cell": {"Al": 15, "B": 5, "Ge": 7, "O": 64, "Si": 10}, "density_g_per_cm3": 2.883, "youngs_modulus_gpa": 76.529, "mean_coordination": 3.973, "mean_bond_length_angstrom": 1.693, "formation_energy_ev_per_atom": -2.704, "static_dielectric_constant": 6.119, "refractive_index": 1.584, "tauc_gap_ev": 5.12, "bulk_modulus_gpa": 45.802, "shear_modulus_gpa": 31.325, "electronic_dielectric_constant": 2.473, "hse06_gap_between_levels_at_gamma_ev": 5.005, "failures": [], "structure_from_the_learned_potential": {"cubic_cell_side_angstrom": 10.959, "positions_angstrom": {"Al": [[5.346, 4.385, 5.896], [4.866, 7.533, 6.298], [10.078, 9.96, 9.336], [3.143, 0.451, 9.011], [1.023, 2.644, 8.017], [8.086, 8.412, 10.959], [8.32, 3.659, 0.308], [3.467, 10.671, 6.385], [7.404, 0.008, 9.567], [9.802, 6.754, 4.8], [1.21, 5.154, 3.822], [1.691, 8.198, 4.813], [2.043, 2.528, 10.543], [7.244, 3.616, 3.367], [4.534, 9.14, 3.387]], "B": [[0.785, 6.317, 8.005], [4.269, 7.261, 1.469], [3.608, 2.381, 6.826], [2.27, 10.636, 3.917], [10.022, 3.157, 3.935]], "Ge": [[10.07, 9.682, 5.854], [6.738, 3.177, 8.366], [0.398, 1.202, 2.152], [2.345, 5.634, 0.705], [9.094, 1.297, 7.342], [7.685, 6.046, 6.959], [5.693, 6.393, 3.527]], "O": [[0.067, 3.98, 4.27], [7.659, 3.775, 9.658], [4.613, 2.869, 6.08], [0.663, 6.799, 4.516], [0.705, 9.581, 5.174], [2.651, 5.041, 4.81], [5.141, 7.699, 8.313], [0.991, 6.005, 10.693], [6.807, 4.391, 6.963], [7.923, 10.338, 0.237], [3.153, 4.208, 10.718], [6.023, 4.787, 4.26], [1.234, 2.229, 1.06], [10.642, 5.783, 8.612], [9.072, 0.446, 8.965], [7.744, 4.627, 1.838], [1.83, 5.131, 2.224], [6.554, 6.988, 6.064], [10.282, 1.94, 3.295], [6.248, 1.265, 9.87], [5.424, 0.721, 1.4], [6.229, 2.236, 3.356], [4.669, 6.091, 2.134], [6.733, 9.895, 8.399], [10.422, 2.364, 7.335], [0.827, 9.769, 9.716], [5.011, 3.464, 8.794], [10.622, 9.614, 7.585], [4.695, 8.475, 1.823], [9.192, 5.868, 6.199], [10.161, 0.146, 1.342], [7.429, 1.855, 7.439], [2.774, 9.249, 3.8], [0.892, 3.651, 9.518], [1.571, 0.119, 2.862], [7.182, 7.007, 2.984], [2.799, 0.359, 4.947], [1.582, 5.487, 7.249], [4.729, 9.413, 6.667], [7.453, 6.4, 8.656], [4.341, 5.697, 6.589], [7.714, 0.173, 2.672], [9.118, 8.647, 9.651], [3.867, 1.095, 7.428], [8.31, 2.005, 0.853], [9.816, 4.462, 0.017], [9.141, 0.198, 5.978], [9.534, 6.061, 3.237], [1.21, 7.609, 8.11], [3.666, 1.515, 10.477], [1.662, 1.408, 9.142], [8.707, 7.105, 0.932], [9.221, 8.373, 5.186], [6.451, 7.98, 10.544], [5.303, 5.684, 10.111], [2.854, 7.492, 5.986], [8.712, 3.413, 4.206], [2.412, 2.956, 7.02], [4.231, 10.073, 9.298], [5.358, 10.597, 3.753], [2.296, 10.084, 7.585], [5.436, 3.228, 0.418], [4.875, 7.683, 4.421], [3.309, 7.067, 0.513]], "Si": [[5.242, 9.382, 8.29], [6.173, 0.712, 2.873], [5.215, 1.616, 0.103], [4.763, 4.19, 10.247], [10.941, 4.956, 9.992], [6.126, 6.906, 9.432], [8.566, 0.492, 1.338], [2.746, 5.83, 6.172], [8.366, 6.204, 2.181], [1.147, 9.193, 8.256]]}}, "structure_relaxed_by_dft": {"cubic_cell_side_angstrom": 10.937, "positions_angstrom": {"Al": [[5.349, 4.371, 5.885], [4.857, 7.514, 6.284], [10.071, 9.967, 9.338], [3.124, 0.44, 8.992], [1.015, 2.656, 7.996], [8.075, 8.398, 10.931], [8.3, 3.649, 0.317], [3.471, 10.655, 6.364], [7.385, 0.006, 9.549], [9.791, 6.734, 4.787], [1.213, 5.138, 3.817], [1.695, 8.179, 4.812], [2.034, 2.525, 10.514], [7.227, 3.607, 3.361], [4.527, 9.115, 3.392]], "B": [[0.761, 6.303, 7.98], [4.281, 7.256, 1.449], [3.608, 2.38, 6.815], [2.262, 10.615, 3.905], [10.006, 3.14, 3.937]], "Ge": [[10.041, 9.669, 5.84], [6.711, 3.157, 8.361], [0.399, 1.197, 2.142], [2.337, 5.639, 0.69], [9.069, 1.305, 7.322], [7.68, 6.033, 6.951], [5.693, 6.375, 3.513]], "O": [[0.089, 3.949, 4.268], [7.652, 3.76, 9.641], [4.618, 2.859, 6.067], [0.67, 6.778, 4.531], [0.706, 9.561, 5.166], [2.659, 5.027, 4.793], [5.128, 7.678, 8.293], [0.986, 6.016, 10.648], [6.795, 4.383, 6.962], [7.899, 10.314, 0.238], [3.136, 4.202, 10.7], [6.016, 4.77, 4.252], [1.225, 2.238, 1.058], [10.592, 5.769, 8.588], [9.05, 0.463, 8.956], [7.724, 4.615, 1.839], [1.819, 5.156, 2.215], [6.543, 6.964, 6.046], [10.259, 1.913, 3.297], [6.233, 1.268, 9.847], [5.412, 0.709, 1.404], [6.217, 2.228, 3.356], [4.689, 6.075, 2.101], [6.727, 9.874, 8.373], [10.391, 2.384, 7.312], [0.841, 9.756, 9.702], [4.984, 3.456, 8.779], [10.598, 9.64, 7.573], [4.702, 8.469, 1.823], [9.187, 5.842, 6.181], [10.142, 0.139, 1.326], [7.395, 1.842, 7.414], [2.774, 9.224, 3.805], [0.884, 3.652, 9.501], [1.565, 0.095, 2.836], [7.195, 6.992, 2.998], [2.785, 0.367, 4.934], [1.575, 5.472, 7.24], [4.722, 9.389, 6.646], [7.447, 6.397, 8.648], [4.34, 5.674, 6.588], [7.7, 0.156, 2.678], [9.103, 8.649, 9.622], [3.863, 1.092, 7.42], [8.288, 2.0, 0.863], [9.792, 4.463, 0.036], [9.113, 0.212, 5.948], [9.547, 6.042, 3.219], [1.17, 7.601, 8.069], [3.649, 1.51, 10.459], [1.65, 1.411, 9.112], [8.691, 7.088, 0.92], [9.199, 8.347, 5.181], [6.434, 7.973, 10.531], [5.294, 5.672, 10.099], [2.857, 7.47, 5.982], [8.695, 3.407, 4.202], [2.411, 2.958, 7.007], [4.222, 10.049, 9.284], [5.343, 10.572, 3.767], [2.3, 10.066, 7.565], [5.419, 3.222, 0.428], [4.86, 7.654, 4.408], [3.309, 7.07, 0.497]], "Si": [[5.231, 9.362, 8.27], [6.16, 0.702, 2.881], [5.196, 1.61, 0.109], [4.744, 4.183, 10.234], [10.904, 4.955, 9.971], [6.113, 6.895, 9.419], [8.545, 0.484, 1.339], [2.745, 5.805, 6.164], [8.366, 6.187, 2.174], [1.142, 9.184, 8.231]]}}, "run_times": ["melt and quench on the learned potential PET-MAD-S 1.6 (with VASP's single points, to correct its pressure), 6 runs (99 to 104 atoms): 7,274 to 12,871 s each on 4 vCPUs (AMD EPYC).", "r²SCAN+rVV10 relaxation in VASP, 6 runs (99 to 104 atoms): 448 to 784 s each on 16 vCPUs (AMD EPYC, Intel Xeon).", "r²SCAN response to a field in VASP, 4 runs (99 to 104 atoms): 803 to 2,309 s each on 16 vCPUs (AMD EPYC, Intel Xeon).", "r²SCAN response to a field in VASP (again, by damped steps, as the Born charges had missed their sum rule), 3 runs (99 to 104 atoms): 2,017 to 2,819 s each on 16 vCPUs (AMD EPYC).", "r²SCAN+rVV10 force constants in VASP, 4 runs (99 to 104 atoms): 982 to 1,820 s each on 16 vCPUs (AMD EPYC, Intel Xeon).", "r²SCAN+rVV10 elastic constants in VASP, 6 runs (99 to 104 atoms): 1,497 to 3,543 s each on 16 vCPUs (AMD EPYC, Intel Xeon).", "HSE06 levels in VASP, 4 runs (99 to 104 atoms): 156 to 200 s each on 16 vCPUs (AMD EPYC, Intel Xeon).", "r²SCAN optical spectrum in VASP, 4 runs (99 to 104 atoms): 503 to 782 s each on 16 vCPUs (AMD EPYC)."]}